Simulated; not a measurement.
{"formula": "BaPdPtAs2", "space_group": "I4/mmm", "property": "electric field gradients and quadrupole couplings", "method": {"name": "r²SCAN", "program": "dft", "known_error": "In our tests on 74 crystals, 83 quadrupole couplings of various elements lay typically 10% from the measured ones, and within 25% four times in five, though small ones can be far off."}, "notes": ["The gradients are for atoms at rest. Vzz is the tensor's principal value of largest size. A coupling is the size of eQVzz/h, for the isotope's tabulated quadrupole moment Q (Stone, IAEA, INDC(NDS)-0833, 2021). A site's number counts its element's sites in the structure's order.", "Spin–orbit coupling is left out, which can move the gradients at and beside Pt. In our tests it moved some heavy elements' by next to nothing, and Bi's in Bi₂Se₃ by over half."], "caution": "Some of these results are doubtful; see the notes after them.", "structure": {"cell": {"a": 4.545, "c": 20.469}, "sites": [["Ba", "4e", 0, 0, 0.1236], ["Pd", "4c", 0, 0.5, 0], ["Pt", "4e", 0, 0, 0.3039], ["As", "4d", 0, 0.5, 0.25], ["As", "4e", 0, 0, 0.4315]], "relaxed_in": "r²SCAN", "starting_structure": "a calculated one, made by putting other elements into a structure from the Materials Project or the Crystallography Open Database and relaxing it with the learned potential PET-OMat"}, "values": {"sites": {"Ba": {"Vzz_1e21_V_per_m2": null}, "Pd": {"Vzz_1e21_V_per_m2": null}, "Pt": {"Vzz_1e21_V_per_m2": null}, "As1": {"Vzz_1e21_V_per_m2": -10.2, "asymmetry": 0.0, "Vzz_axis": "along c", "isotope": "75As", "quadrupole_coupling_size_MHz": 76.4, "highest_NQR_line_MHz": 38.2}, "As2": {"Vzz_1e21_V_per_m2": 11.5, "asymmetry": 0.0, "Vzz_axis": "along c (along its bonds to As and Pt)", "isotope": "75As", "quadrupole_coupling_size_MHz": 86.8, "highest_NQR_line_MHz": 43.4}}}, "ground_state": {"method": "r²SCAN", "program": "dft", "energy_above_hull_meV_per_atom": 10, "magnetic_order": "none"}, "notes_on_the_results": {"notes": ["In 10²¹ V/m², Vzz comes out as +0.13 (asymmetry 0.00) at Ba. That isn't given as a value, since it changes much with the k-points.", "In 10²¹ V/m², Vzz comes out as +4.17 (asymmetry 0.19) at Pd and −1.73 (asymmetry 0.00) at Pt. That isn't given as a value, since it's what is left of large parts that cancel, on which our codes have disagreed.", "By Löwdin's projections, As1's p orbital along the axis of Vzz holds 1.26 electrons, and the two across it 1.10 each on average; As2's p orbital along the axis of Vzz holds 1.09 electrons, and the two across it 1.26 each on average. These counts move charge from anions to cations, so they compare only between sites with like neighbours, and to about 0.03 electron. In our tests an imbalance of under 0.2 electron followed the gradient poorly."]}, "run_times": {"this_property": ["r²SCAN single point with electric field gradients, 2 runs (10 atoms): 11 s (1,125 k-points) and 17 s (1,944 k-points) on 16 vCPUs (AMD EPYC).", "r²SCAN single point (10 atoms, 512 k-points): 35 s on 4 vCPUs (AMD EPYC).", "Together these used 9.8 vCPU-minutes."]}}